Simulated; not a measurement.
{"film": "amorphous In–Zn oxide (In:Zn = 1:1)", "defect": "one added O", "series": "Added O atoms in amorphous In–Zn oxide (In:Zn = 1:1), from site to site", "method": "Plane-wave PAW DFT in our DFT code, at the one k-point (¼, ¼, ¼) and at the film's own fixed lattice. r²SCAN found the structures, with the middle of a smooth cutoff at 330 eV in the searches and then at 540 eV. HSE06, DD-PBE0 and HISS are single points at those structures, at 510 eV. DD-PBE0 has 1/ε∞ = 0.248 of exact exchange, by the film's calculated ε∞, and HISS is a double range-separated hybrid. An even number of electrons was relaxed without spin, and then tested for a lower magnetic state in r²SCAN, but in the hybrids only at a peroxide's saddles with a narrow gap. \"HSE06, relaxed\" is no single point, but has each structure converged again in HSE06. At each charge DFT relaxed starting structures about the site. Where a first round of those gave a form of the wanted sort, with an even number of electrons, a learned potential proposed more. The lowest form of that sort was taken, which needn't be the lowest in the cell. Where hops were searched, it then settled, step by step, into any lower minimum that it reaches with its charge kept, either over less than 0.2 eV or, if that minimum is no hop away, by a way no higher than its lowest hop. The film wasn't annealed about it. At −2 the added O is an oxide ion like the rest, and is taken to be the one that is left over when all O are matched to the perfect film's sites by the least movement. At 0 two O are bonded, as a peroxide. The first starts lay within about 3.5 Å of the chosen O, and were followed wherever they relaxed to. The charge −1, which has one hole within 4.2 Å of the added O, was searched from their forms. A single hole counts as trapped if two atoms have at least 0.45 of its spin in r²SCAN, by Hirshfeld's moments. r²SCAN tends to spread a hole, and to distort the film too little about it. It may find none where a hybrid would, and the hybrids' single points may bind one too weakly. That, or a missed form, would make the correlation energy U too low. So a hole was also relaxed in HSE06 directly, with the metals pushed back from one O near the defect, and the spin set there. It began from r²SCAN's lowest minimum, or from the form with no hole, and r²SCAN's starts may include its result. In \"HSE06, relaxed\", levels and comparisons between sites take the lower of the two forms, unless that hole went over 4.2 Å away. Where it's over 0.1 eV the lower, those comparisons leave out the other methods' values that involve this charge, as a film's means always do. They leave out those values in every method where HSE06's hole didn't stay at the defect, and r²SCAN's lies over 0.2 eV above one that spread or went elsewhere. A formation energy has the Fermi level at the same method's conduction edge, counts O from ½O₂ at rest, and has Kumagai and Oba's correction for a charge's images. A level (q/q′) is the Fermi level at which those charges' lowest forms tie. Unless they say otherwise, levels are counted from the same method's conduction edge in the perfect cell, with its atoms at rest, so a positive one is in the band. The valence edge is that cell's highest filled level, and a level under it means that the holes would rather be in the band. Two charges' forms may lie at different places, and what is calculated from both then includes the energy of that move. The edges are from a 2×2×2 mesh through Γ. Electrons that spread over more than a quarter of the atoms are the band's, and give no value. Atoms' charges and spins, lengths and harmonic wavenumbers are r²SCAN's, the last with all but the defect's own atoms held. A free energy adds the ideal gases, those atoms' modes and an O₂'s spin states, less the chosen O's three modes for each O of the film that those atoms include or replace, and no other change in the film's vibrations or edges. To see whether the glass itself had relaxed, each of r²SCAN's forms was undone and relaxed, which can miss a gain. A form one hop away wasn't, and may include one. It's the end of a hop that was recorded, and others may end lower. In, Ga and Zn count as bonded to O, F or N within 2.65, 2.35 and 2.5 Å, and to Cl within 0.35 more. Two anions are bonded within 2.1 Å, or 2.3 with Cl. A metal's count of O leaves out an added O₂. Its bond to O is broken or made if it passes that length by 0.15 Å on both sides. Coordinates are in Å from the middle of the defect's anions, or from the O that has most of a lone hole, as are a form's distances to the chosen site and to other forms. The film's change leaves out any atom that is added or taken out, with its bonds.", "film's_making": "The film is modelled by 7 cubic, periodic and stoichiometric cells of 162 atoms, with no surface and no hydrogen of their own. A learned potential cooled each from a melt, at 10 K/ps from 1,900 to 700 K, at no pressure. 5 more of this film's cells were dropped for beginning to crystallise. r²SCAN relaxed the cells to zero pressure, though a cube keeps a shear stress of about 1 GPa, and aged them: it put a vacancy (neutral, and +2) or a proton at each O, or a hydride beside each metal atom, relaxed, undid that and relaxed again, and kept any form that was over 0.04 eV lower with no O–O or metal–metal bond. A wider search can still find lower ones. A sputtered or ALD film isn't made so, and its structure may differ.", "known_errors": "At 30 sites of ten such defects in three compositions, r²SCAN's search was repeated with up to twice the starts and other random shakes. Of their 55 forms, 51 kept their energy within 0.05 eV. The other four differed by 0.3 to 0.5 eV (20 to 35% of r²SCAN's mean gap), two each way, so a search can miss a lower form. In cells four times as large, relaxed again in r²SCAN at the lower cutoff and with no new search, 55 formation energies moved by 0.13 eV, and 39 levels by 0.12 (root mean squares; both about 9% of that gap). Those of charged added O, of two holes and of two trapped electrons moved by up to 0.5. At the same structures, 16 r²SCAN levels differed in VASP by 0.04 eV, and 47 formation energies by 0.08 (root mean squares; 3 and 6% of that gap). From each method's conduction edge, 27 two-electron levels of added O, and of N, F or Cl in an O's place, lay on average 0.60 eV higher in r²SCAN than in the RPA with G₀W₀'s edge, and 0.42 higher in HSE06 (20 and 14% of G₀W₀'s gap). DD-PBE0's and HISS's differed from the RPA's by 2 and 4% of it (root mean squares).", "lab_check": "No energy or level of this defect in an amorphous film was compared with a measurement, so those and their trends with composition are unchecked. We found no sound measured energy of a peroxide of In, Ga or Zn. In crystals, the enthalpies of making Li₂O₂, SrO₂ and BaO₂ from their metals' oxides and O₂ were compared with measured ones, at 298 K and with r²SCAN's harmonic modes. HSE06's were too high by 0.29 eV for each added O (a root mean square; 49% of their size), which misses our bar of 0.2 eV, DD-PBE0's by 49%, HISS's by 41% and r²SCAN's by 27%. HSE06's changes between metals were off by 17% of the measured changes, within our bar of 50%. HSE06's gap of amorphous InGaZnO₄ is 21% under measured ones, and DD-PBE0's and HISS's are 8 to 9% over.", "cell": {"atoms": "In36 Zn36 O90", "side_Å": 12.77, "film's_density_g/cm³": 6.32}, "site": "cell 2, site 135, an O that was chosen at random, apart from its cell's others", "cell's_gap_eV": {"r²SCAN": 0.89, "HSE06": 2.0, "DD-PBE0": 2.66, "HISS": 2.88, "HSE06, relaxed": 2.04}, "calculated_static_permittivity_in_the_correction": 14.6, "charges": [{"charge": "0", "starting_structures": "45", "it_is": "a peroxide ion", "bonds": ["O–O at 1.509 Å"], "its_anions": [{"atom": "O", "its_metals_(and_how_many_O_each_has)": "Zn at 1.94 Å (5 O), In at 2.22 Å (5 O), Zn at 2.38 Å (5 O)", "Bader_charge_e": -0.71}, {"atom": "O", "its_metals_(and_how_many_O_each_has)": "Zn at 1.95 Å (5 O), In at 2.28 Å (6 O), Zn at 2.47 Å (5 O)", "Bader_charge_e": -0.73}], "from_the_chosen_site_Å": 2.9, "film's_change": {"furthest_move": "O by 0.71 Å", "move_over_0.5_Å": "1 O and 1 Zn", "bonds_broken": "1 In–O and 1 Zn–O", "bonds_made": "1 Zn–O"}, "atoms_within_3.5_Å_xyz": "O 0.45 0.27 -0.55; O -0.45 -0.27 0.55; Zn 1.18 -1.05 1.30; Zn -0.13 -1.16 -1.74; In -0.15 2.41 -0.65; In -2.67 0.21 0.65; O -2.09 1.63 -0.86; O 0.25 2.57 1.32; O 1.82 0.54 2.26; O -1.18 -2.65 -1.04; Zn -1.03 -2.87 0.84; O 2.82 -1.68 0.52; O -1.97 0.88 2.56; O -0.77 -0.20 -3.27; In 0.04 1.17 3.17; Zn 2.33 2.22 1.26; O 0.70 -2.95 1.71; O -2.56 -1.82 1.53", "its_own_atoms'_wavenumbers_cm⁻¹": [844, 489, 470, 305, 224, 190], "formation_energy_eV": {"r²SCAN": 0.86, "HSE06": 1.03, "DD-PBE0": 1.03, "HISS": 1.0, "HSE06, relaxed": 1.03}, "to_add_for_a_free_energy_eV": {"against": "0.2 bar of O₂"}}, {"charge": "−1", "starting_structures": "7, of which 3 spread the hole over many atoms", "its_anions": [{"atom": "O", "its_metals_(and_how_many_O_each_has)": "Zn at 2.01 Å (5 O), In at 2.25 Å (6 O), In at 2.30 Å (5 O), Zn at 2.32 Å (5 O)", "Bader_charge_e": -1.09, "spin": 0.35}], "atoms_with_at_least_0.1_of_the_hole's_spin": [{"atom": "O", "its_metals_(and_how_many_O_each_has)": "Zn at 2.01 Å (5 O), In at 2.25 Å (6 O), In at 2.30 Å (5 O), Zn at 2.32 Å (5 O)", "Bader_charge_e": -1.09, "spin": 0.35, "is_the_defect's_own_atom": true}, {"atom": "O", "its_metals_(and_how_many_O_each_has)": "Zn at 2.00 Å (5 O), Zn at 2.00 Å (5 O), In at 2.20 Å (6 O), In at 2.21 Å (5 O)", "Bader_charge_e": -1.22, "spin": 0.14, "from_the_first_Å": 2.52, "is_the_defect's_own_atom": false}, {"atom": "Zn", "Bader_charge_e": 1.36, "spin": 0.11, "from_the_first_Å": 2.01, "is_the_defect's_own_atom": false}, {"atom": "O", "its_metals_(and_how_many_O_each_has)": "Zn at 1.89 Å (4 O), Zn at 1.96 Å (4 O), In at 2.12 Å (5 O)", "Bader_charge_e": -1.21, "spin": 0.1, "from_the_first_Å": 2.92, "is_the_defect's_own_atom": false}], "from_the_chosen_site_Å": 4.16, "film's_change": {"furthest_move": "In by 0.68 Å", "move_over_0.5_Å": "1 In, 2 O and 1 Zn", "bonds_broken": "1 In–O and 2 Zn–O"}, "atoms_within_3.5_Å_xyz": "O 0.00 0.00 0.00; Zn -1.61 -1.16 -0.33; In 1.51 -1.66 -0.22; In -1.48 1.69 0.51; Zn -0.34 -0.78 2.16; O -2.10 -0.25 1.38; O -0.37 -2.37 -1.40; O 1.43 -1.55 1.83; O 2.12 1.59 1.22; O -2.35 -0.25 -1.90; O -0.95 2.67 -1.25; Zn -1.25 1.28 -2.63; Zn 2.09 0.49 -2.52; O 2.36 -1.31 -2.05; O 0.25 0.33 -3.40; Zn 0.84 2.35 2.39; Zn 2.86 -0.06 1.97; O 0.28 0.63 3.40", "formation_energy_eV": {"r²SCAN": 0.5, "HSE06": 1.03, "DD-PBE0": 0.73, "HISS": 0.64, "HSE06, relaxed": 0.8}, "of_which_the_images'_correction_in_r²SCAN_eV": 0.08, "the_hole_as_it_relaxed_in_HSE06_directly,_with_that_method's_lengths_and_spins": {"its_anions": [{"atom": "O", "its_metals_(and_how_many_O_each_has)": "Zn at 2.16 Å (5 O), In at 2.24 Å (5 O), Zn at 2.40 Å (5 O), In at 2.47 Å (6 O)", "spin": 0.72}], "atoms_with_at_least_0.1_of_the_hole's_spin": [{"atom": "O", "its_metals_(and_how_many_O_each_has)": "Zn at 2.16 Å (5 O), In at 2.24 Å (5 O), Zn at 2.40 Å (5 O), In at 2.47 Å (6 O)", "spin": 0.72, "is_the_defect's_own_atom": true}, {"atom": "O", "its_metals_(and_how_many_O_each_has)": "Zn at 1.96 Å (5 O), Zn at 2.00 Å (5 O), In at 2.21 Å (5 O), In at 2.27 Å (6 O)", "spin": 0.2, "from_the_first_Å": 2.35, "is_the_defect's_own_atom": false}], "from_the_chosen_site_Å": 4.01, "from_the_other_charges'_forms_Å": {"0": 1.9, "−2": 0.2}, "film's_change": {"furthest_move": "In by 0.57 Å", "move_over_0.5_Å": "1 In and 1 Zn", "bonds_broken": "2 In–O and 1 Zn–O"}, "formation_energy_eV": {"HSE06, relaxed": 0.8}}}, {"charge": "−2", "starting_structures": "39", "it_is": "an oxide ion", "its_anions": [{"atom": "O", "its_metals_(and_how_many_O_each_has)": "Zn at 2.03 Å (5 O), In at 2.17 Å (6 O), Zn at 2.19 Å (5 O), In at 2.22 Å (5 O)", "Bader_charge_e": -1.29}], "from_the_chosen_site_Å": 4.16, "film's_change": {"furthest_move": "In by 0.79 Å", "move_over_0.5_Å": "1 In, 1 O and 1 Zn", "bonds_broken": "1 In–O and 1 Zn–O"}, "atoms_within_3.5_Å_xyz": "O 0.00 0.00 0.00; Zn -1.64 -1.12 -0.42; In 1.43 -1.60 -0.29; Zn -0.32 -0.76 2.03; In -1.43 1.63 0.46; O -2.14 -0.20 1.42; O 1.48 -1.56 1.76; O -0.31 -2.38 -1.54; O -2.35 -0.20 -1.99; O 2.26 1.70 1.27; O -0.93 2.70 -1.27; Zn -1.24 1.33 -2.67; Zn 2.10 0.51 -2.56; O 0.30 0.66 3.31; O 2.43 -1.27 -2.07; Zn 2.85 -0.04 1.92; Zn 0.86 2.39 2.33; O 0.27 0.36 -3.43", "its_own_atoms'_wavenumbers_cm⁻¹": [492, 379, 293], "highest_filled_Kohn–Sham_level,_where_it's_over_the_valence_edge_and_lies_at_the_defect,_from_the_conduction_edge_eV": {"r²SCAN": -0.33, "HSE06": -1.4, "DD-PBE0": -2.07, "HISS": -2.26, "HSE06, relaxed": -1.45}, "formation_energy_eV": {"r²SCAN": 0.08, "HSE06": 0.02, "DD-PBE0": -0.58, "HISS": -0.89, "HSE06, relaxed": -0.06}, "of_which_the_images'_correction_in_r²SCAN_eV": 0.37, "to_add_for_a_free_energy_eV": {"against": "0.2 bar of O₂", "100 °C": 0.37}}], "between_the_charges'_forms_in_r²SCAN_Å": {"0 and −1": 2.0, "0 and −2": 1.9, "−1 and −2": 0.1}, "levels_from_the_conduction_edge_eV": {"(0/−2)": {"r²SCAN": -0.39, "HSE06": -0.5, "DD-PBE0": -0.8, "HISS": -0.94, "HSE06, relaxed": -0.55}, "(0/−1)": {"r²SCAN": -0.36, "HSE06": 0.0, "DD-PBE0": -0.29, "HISS": -0.36, "HSE06, relaxed": -0.23}, "(−1/−2)": {"r²SCAN": -0.41, "HSE06": -1.01, "DD-PBE0": -1.31, "HISS": -1.53, "HSE06, relaxed": -0.86}}, "those_levels_over_the_valence_edge_eV": {"(0/−2)": {"r²SCAN": 0.5, "HSE06": 1.49, "DD-PBE0": 1.86, "HISS": 1.94, "HSE06, relaxed": 1.5}, "(0/−1)": {"r²SCAN": 0.53, "HSE06": 2.0, "DD-PBE0": 2.37, "HISS": 2.53, "HSE06, relaxed": 1.82}, "(−1/−2)": {"r²SCAN": 0.48, "HSE06": 0.99, "DD-PBE0": 1.35, "HISS": 1.36, "HSE06, relaxed": 1.18}}, "correlation_energy_U,_the_second_electron's_level_less_the_first's_eV": {"r²SCAN": -0.06, "HSE06": -1.01, "DD-PBE0": -1.02, "HISS": -1.17, "HSE06, relaxed": -0.63}, "stablest_of_these_charges_at_the_conduction_edge,_before_any_hop": {"r²SCAN": "−2", "HSE06": "−2", "DD-PBE0": "−2", "HISS": "−2", "HSE06, relaxed": "−2"}, "those_methods_agree_on_it": true, "note_on_the_runs": "A run of rough relaxations has up to four, with the time of all and the steps of the longest.", "run_times": ["rough r²SCAN relaxations of a search, in our DFT code, 33 runs (162 to 163 atoms): 160 to 972 s each on 4 vCPUs (AMD EPYC, Intel Xeon).", "relaxations with a learned potential, and not DFT, 2 runs (163 atoms): 6 to 7 s each on one shared H100.", "r²SCAN relaxation and single point, in our DFT code, 7 runs (162 to 163 atoms): 231 to 410 s each on 8 vCPUs (AMD EPYC, AMD EPYC 9755).", "single points in HSE06, DD-PBE0, HISS, with the search for lower states, in our DFT code, 3 runs (163 atoms): 36 to 134 s each on one H100.", "HSE06 relaxation and single point, in our DFT code, 4 runs (163 atoms): 20 to 59 s each on one H100.", "r²SCAN force constants by finite differences, in our DFT code, 3 runs (162 to 163 atoms): 191 to 723 s each on 8 vCPUs (AMD EPYC, AMD EPYC 9755).", "the molecule O₂ in each method, in our DFT code (2 atoms): 44 s on one H200.", "rough r²SCAN relaxations of a search, in our DFT code (162 atoms): 50 s on 8 vCPUs (AMD EPYC).", "single points in HSE06, DD-PBE0, HISS, with the search for lower states, in our DFT code (162 atoms): 70 s on one H200.", "HSE06 relaxation and single point, in our DFT code (162 atoms): 29 s on one H200.", "single points in r²SCAN, HSE06, DD-PBE0, HISS, with the search for lower states, in our DFT code (162 atoms): 122 s on one H200.", "single points in HSE06, with the search for lower states, in our DFT code (162 atoms): 38 s on one H200."]}